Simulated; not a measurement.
{"formula": "C5H4BaN2O5", "space_group": "P-1", "property": "refractive index and optical absorption", "method": {"name": "r²SCAN+rVV10 by independent particles, moved to HSE06's gap, without excitons, local fields, phonons or spin–orbit coupling", "program": "dft", "known_error": "In our tests on 54 crystals with direct gaps over 1.2 eV, it missed the refractive index measured below the gap by 3% on average, while Abbe numbers were about a quarter too high, and absorption near the edge was often only half the measured."}, "notes": ["Local fields, which are strong in a molecule or a molecular ion, would lower the index most along its bonds, and can halve the birefringence, though they hardly changed a carbonate's.", "Coordinates of k are in the reciprocal axes of the conventional cell.", "The remaining notes are on the crystal's structure and ground state.", "The gap in r²SCAN+rVV10 is typically 20 to 30% too narrow, by our tests."], "structure": {"cell": {"a": 6.972, "b": 9.753, "c": 11.356, "alpha": 75.06, "beta": 74.82, "gamma": 86.28}, "sites": [["Ba", "2i", 0.1177, 0.3195, 0.1549], ["Ba", "2i", 0.3838, 0.5575, 0.3526], ["C", "2i", 0.0509, 0.2573, 0.4933], ["C", "2i", 0.1525, 0.6711, 0.0816], ["C", "2i", 0.1665, 0.1268, 0.4859], ["C", "2i", 0.1809, 0.0125, 0.5862], ["C", "2i", 0.1907, 0.8257, 0.0502], ["C", "2i", 0.2653, 0.9218, 0.9363], ["C", "2i", 0.2773, 0.0503, 0.9679], ["C", "2i", 0.2928, 0.9133, 0.5307], ["C", "2i", 0.3488, 0.7695, 0.5928], ["C", "2i", 0.3604, 0.1871, 0.881], ["O", "2i", 0.0612, 0.7368, 0.4013], ["O", "2i", 0.0698, 0.3562, 0.3933], ["O", "2i", 0.1344, 0.6168, 0.9957], ["O", "2i", 0.1421, 0.6018, 0.1931], ["O", "2i", 0.2288, 0.4485, 0.617], ["O", "2i", 0.2746, 0.7312, 0.711], ["O", "2i", 0.3466, 0.2965, 0.9231], ["O", "2i", 0.4428, 0.1847, 0.7685], ["O", "2i", 0.4604, 0.6966, 0.5267], ["O", "2i", 0.4808, 0.4168, 0.1555], ["N", "2i", 0.1625, 0.8983, 0.1406], ["N", "2i", 0.2119, 0.035, 0.0931], ["N", "2i", 0.2644, 0.1012, 0.3745], ["N", "2i", 0.3392, 0.9714, 0.4044], ["H", "2i", 0.117, 0.8554, 0.2361], ["H", "2i", 0.1209, 0.0026, 0.6856], ["H", "2i", 0.1221, 0.5195, 0.6225], ["H", "2i", 0.1558, 0.3599, 0.6489], ["H", "2i", 0.3092, 0.9, 0.8446], ["H", "2i", 0.4229, 0.9257, 0.3354], ["H", "2i", 0.449, 0.4976, 0.898], ["H", "2i", 0.4161, 0.6433, 0.8116]], "relaxed_in": "r²SCAN+rVV10", "starting_structure": "a measured one from the Crystallography Open Database"}, "values": {"refractive_index_at_long_wavelengths": 1.75, "electronic_permittivity": 3.08, "refractive_index_at_589_nm": 1.79, "refractive_index_at_589_nm_by_polarisation": {"at 10° from a": 1.6, "at 35° from b": 1.87, "at 49° from c": 1.89}, "birefringence_at_long_wavelengths": 0.264, "birefringence_at_589_nm": 0.29, "abbe_number": 30, "onset_of_direct_absorption_at_1_per_μm_eV": 4.89, "onset_above_band_gap_eV": 0.0, "onset_of_direct_absorption_at_10_per_μm_eV": 4.9, "direct_absorption_at_589_nm_per_μm": 0, "efficiency_of_an_ideal_solar_cell_0.5_μm_thick_by_direct_absorption_percent": 0.0}, "ground_state": {"method": "r²SCAN+rVV10", "program": "dft", "energy_above_hull_meV_per_atom": 152, "magnetic_order": "none"}, "notes_on_the_results": {"notes": ["Every transition is moved up by 0.88 eV, which makes the least direct gap 4.89 eV, as in HSE06. That is also its band gap, to within 0.02 eV.", "The transition across r²SCAN+rVV10's least direct gap, at the zone-boundary point k = (0.5, 0.5, 0.5), is weak: its Kane energy 2|p|²/m is 0.61 eV, as a mean over polarisations. The first transition at that point whose mean Kane energy is 1 eV or more lies 0.58 eV higher. But absorption is strong just above that gap, so the transition across the least direct gap doesn't describe the edge.", "Some polarisation reaches 1 per μm at 4.89 eV, and at 5.01 eV all of them do, a spread of 0.13 eV. The first polarisation lies at 51° from c and the last at 26° from a, 77° apart.", "Up to 12 eV, the mean ε₂, smoothed by 0.1 eV, has peaks of 3.8 at 5.8 eV, 4.3 at 6.2 eV and 2.3 at 9.5 eV.", "The onsets share the error of HSE06's gap. In our tests on crystals other than halides to which it gave 4 to 6 eV, HSE06 missed 14 measured band gaps by 0.4 eV on average, nearly always too narrow, and 28 edges of absorption by as much, either way."]}, "run_times": {"this_property": ["HSE06 single point with band energies (68 atoms, 12 k-points, bands at 8 k-points): 42 s on 32 vCPUs (AMD EPYC).", "r²SCAN+rVV10 single point with independent-particle optics (68 atoms, 24 k-points, 338 bands, k·p interpolation between the k-points): 75 s on 16 vCPUs (AMD EPYC).", "r²SCAN+rVV10 single point with independent-particle optics (68 atoms, 24 k-points, 1 k-point for the optics, 125 empty bands): 49 s on 16 vCPUs (AMD EPYC).", "Together these used 55 vCPU-minutes."]}}